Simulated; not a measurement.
{"formula": "AlW3O8", "space_group": "P-1", "property": "band gap and magnetic moments under pressure", "method": {"name": "r²SCAN+U (U = 3 eV on W), from cells of slightly less and more volume with the shape and atoms relaxed, at 0 K", "program": "dft", "known_error": "In our tests of r²SCAN on nine mostly stiff crystals without moments, the gap's dE/d ln V was on average 1.0 eV from the measured one and its dE/dP 7 meV per GPa, though a soft crystal's error per GPa can be many times that, and those tests say nothing of a magnet's slopes."}, "notes": ["The slopes leave out spin–orbit coupling, which can change them.", "The remaining notes are on the crystal's structure and ground state.", "The gap in r²SCAN+U may be too narrow, but a U on Mo or W can also open a gap in a crystal that is really a metal.", "The magnetic orders were compared without spin–orbit coupling, which is strong on W, and can change which is lowest.", "r²SCAN+U can choose the wrong magnetic order, or give one to a crystal that really has none."], "caution": "The crystal's structure or ground state is in some doubt; see the notes after the results.", "values": {"gap_slope_with_pressure_meV_per_GPa": -7.9, "gap_slope_with_log_volume_eV": 1.74, "least_direct_gap_slope_with_log_volume_eV": 1.14, "log_moment_slope_with_log_volume": 2.85, "hydrostatic_bulk_modulus_GPa": 219}, "structure": {"cell": {"a": 5.045, "b": 5.528, "c": 9.22, "alpha": 91.32, "beta": 88.79, "gamma": 94.09}, "sites": [["Al", "2i", 0.2584, 0.1575, 0.2521], ["W", "2i", 0.2199, 0.6427, 0.0018], ["W", "2i", 0.2342, 0.6356, 0.4982], ["W", "2i", 0.2681, 0.1343, 0.7516], ["O", "2i", 0.0703, 0.8752, 0.6392], ["O", "2i", 0.0863, 0.8877, 0.135], ["O", "2i", 0.0987, 0.3632, 0.6293], ["O", "2i", 0.1072, 0.3688, 0.1297], ["O", "2i", 0.4091, 0.3628, 0.8894], ["O", "2i", 0.4122, 0.3816, 0.3859], ["O", "2i", 0.4022, 0.8929, 0.3612], ["O", "2i", 0.42, 0.8616, 0.8545]], "relaxed_in": "r²SCAN+U (U = 3 eV on W)", "starting_structure": "a calculated one from the Alexandria database"}, "ground_state": {"method": "r²SCAN+U", "program": "dft", "energy_above_hull_meV_per_atom": 55, "band_gap_eV": 1.2, "band_gap_with_spin_orbit_eV": 1.18, "magnetic_order": "antiferromagnetic"}, "notes_on_the_results": {"notes": ["With 2% less and more volume (steps of 0.02 in ln V), and the shape and atoms relaxed, in the same magnetic order, the pressure changes by +4.65 and −4.10 GPa, which is a bulk modulus of 219 GPa. Each 1% of volume changes a by 0.39%, b by 0.23% and c by 0.36%, and the angles too.", "The r²SCAN+U gap changes by −38 meV when squeezed and by +31 meV when stretched, so dE/d ln V is 1.74 eV and dE/dP is −7.9 meV per GPa.", "The least direct gap changes by −20 meV when squeezed and by +26 meV when stretched, so its dE/d ln V is 1.14 eV and its dE/dP is −5.2 meV per GPa.", "The integral of the spin density's size, which is 0.34 μB per atom, changes by −5.45% when squeezed and by +5.94% when stretched, so d ln m/d ln V is 2.85.", "The remaining notes are on the crystal's structure and ground state.", "A U works against bonds between atoms of Mo or W, and favours moments in their place: in our tests with r²SCAN, it removed the pairs of MoO₂'s measured structure, and took the real La₂Mo₂O₇ from 9 to 67 meV per atom above the hull. This crystal has such bonds, so its energy above the hull is probably too high. Here such atoms have moments and lie near enough to bond, so those moments, the structure and any gap may be false."]}, "run_times": {"this_property": ["r²SCAN+U relaxation in a fixed cell, 11 runs (48 atoms, 80 k-points, spin-polarised): from 1.8 min (2 steps) to 6.5 min (7 steps) on 16 vCPUs (AMD EPYC), summing to 55 min.", "r²SCAN+U single point with band energies, 3 runs (48 atoms, 80 k-points, spin-polarised): from 76 s (bands at 49 k-points) to 84 s (bands at 50 k-points) on 16 vCPUs (AMD EPYC), summing to 4.0 min.", "Together these used 16 vCPU-hours."]}}